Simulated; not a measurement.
{"formula": "TaMn3Ni12", "space_group": "P4/mmm", "property": "plasma frequency and Fermi velocity", "method": {"name": "r²SCAN", "program": "The DFT code and BoltzTraP2 26.3.1", "known_error": "In our tests on 28 metals, its plasma frequencies missed the measured ones by 13% in the median and were mostly too high, most of all in the magnets Fe and FeSn, at 1.7 and 2.6 times the measured."}, "notes": ["BoltzTraP2 interpolated the bands from 300 irreducible k-points. The sums over the Fermi surface are at 300 K, without spin–orbit coupling. The plasma frequency is Drude's, unscreened. All electrons are taken to have one mean free path λ, which isn't calculated. Correlations that make electrons heavier are left out.", "These are the figures of the magnetic order that is given, and can change much with that order.", "The remaining notes are on the crystal's structure and ground state.", "r²SCAN can give a metal moments that are too large, or that the real one lacks, and can choose the wrong order."], "caution": "The crystal's structure or ground state is in some doubt; see the notes after the results.", "values": {"plasma_frequency_eV": 3.19, "rms_fermi_velocity_1e5_m_per_s": 2.83, "resistivity_times_mean_free_path_1e-16_ohm_m2": 16.5, "lowest_plasma_frequency_eV": 2.62, "highest_plasma_frequency_eV": 3.45, "resistivity_times_mean_free_path_along_best_axis_1e-16_ohm_m2": 14.5, "resistivity_times_mean_free_path_along_worst_axis_1e-16_ohm_m2": 22.7, "spin_polarisation_of_current_percent": 18}, "structure": {"cell": {"a": 3.581, "c": 14.233}, "sites": [["Ta", "1a", 0, 0, 0], ["Mn", "1b", 0, 0, 0.5], ["Mn", "2g", 0, 0, 0.2555], ["Ni", "1c", 0.5, 0.5, 0], ["Ni", "1d", 0.5, 0.5, 0.5], ["Ni", "2h", 0.5, 0.5, 0.2512], ["Ni", "4i", 0, 0.5, 0.1277], ["Ni", "4i", 0, 0.5, 0.3768]], "relaxed_in": "r²SCAN", "starting_structure": "a calculated one from the Alexandria database"}, "ground_state": {"method": "r²SCAN", "program": "dft", "energy_above_hull_meV_per_atom": 8, "magnetic_order": "ferromagnetic", "kind_of_order_is_decided_in_this_method": false}, "notes_on_the_results": {"notes": ["The plasma frequency is 3.45 eV in the ab plane and 2.62 along c, with a root mean square of 3.19.", "The resistivity times λ is 14.5 × 10⁻¹⁶ Ω m² in the ab plane and 22.7 along c, with a harmonic mean of 16.5.", "The mean plasma frequency is 2.46 eV for the majority spin and 2.04 eV for the minority spin, which add in squares. In these sums the two spins have 0.26 and 0.30 states per eV and atom, with root-mean-square velocities of 3.20 and 2.47 × 10⁵ m/s. With one relaxation time, the current's spin polarisation is 18%, in favour of the majority spin.", "The remaining notes are on the crystal's structure and ground state.", "The magnetic order is undecided, since the lowest states are too close to rank with confidence."]}, "run_times": {"this_property": ["r²SCAN single point with band energies, 8 runs (16 atoms, 1,352 k-points, spin-polarised): from 75 s (bands at 56 k-points) to 2.5 min (bands at 160 k-points) on 16 vCPUs (Intel Xeon), summing to 14 min.", "BoltzTraP2, band interpolation and Boltzmann transport, 3 runs (16 atoms, 24 bands): from 7 s (56 irreducible k-points) to 8 s (300 irreducible k-points) on 4 vCPUs (AMD EPYC), summing to 23 s.", "Together these used 3.7 vCPU-hours."]}}